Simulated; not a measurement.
{"formula": "V6Cr2Al", "space_group": "C2/m", "property": "magnetic moments under pressure", "method": {"name": "r²SCAN, from cells of slightly less and more volume with the shape and atoms relaxed, at 0 K", "program": "dft", "known_error": "In our tests of r²SCAN on three strongly magnetic metals, the net moment's fall with pressure was within 12% of the measured one in two of them, but three times too small in YFe₂, and in 29 crystals whose d ln m/d ln V was 1 or more, another meta-GGA found no magnetic order in half, and typically differed by a factor of two in the rest."}, "notes": ["The remaining notes are on the crystal's structure and ground state.", "r²SCAN puts the magnetic metals Cr, Fe and Co too low in energy beside many of their compounds, so one that has been made can seem unstable, most of all where that element is among its competing phases.", "r²SCAN can give a metal moments that are too large, or that the real one lacks, and can choose the wrong order."], "structure": {"cell": {"a": 12.33, "b": 4.213, "c": 4.952, "beta": 110.94}, "sites": [["V", "4i", 0.2247, 0, 0.104], ["V", "4i", 0.3367, 0, 0.6715], ["V", "4i", 0.4396, 0, 0.2333], ["Cr", "4i", 0.1138, 0, 0.5662], ["Al", "2a", 0, 0, 0]], "relaxed_in": "r²SCAN", "starting_structure": "a calculated one from the Alexandria database"}, "values": {"log_moment_slope_with_log_volume": 5.99, "hydrostatic_bulk_modulus_GPa": 124}, "ground_state": {"method": "r²SCAN", "program": "dft", "energy_above_hull_meV_per_atom": 98, "magnetic_order": "antiferromagnetic"}, "notes_on_the_results": {"notes": ["With 2% less and more volume (steps of 0.02 in ln V), and the shape and atoms relaxed, in the same magnetic order, the pressure changes by +2.64 and −2.33 GPa, which is a bulk modulus of 124 GPa. Each 1% of volume changes a by 0.25%, b by 0.29% and c by 0.47%, and the angles too.", "The integral of the spin density's size, which is 0.96 μB per atom, changes by −12.17% when squeezed and by +11.81% when stretched, so d ln m/d ln V is 5.99."]}, "run_times": {"this_property": ["r²SCAN relaxation in a fixed cell, 7 runs (18 atoms, 360 k-points, spin-polarised): from 67 s (3 steps) to 4.3 min (5 steps) on 16 vCPUs, summing to 18 min."]}}